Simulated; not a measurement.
{"reaction": "FeCpH(CO)2 → FeCpH(CO) + CO", "what": "Loss of CO from dicarbonyl(cyclopentadienyl)hydridoiron as a neutral molecule, in the gas", "ligands": {"Cp": "cyclopentadienyl", "CO": "carbonyl"}, "about": "Each species is calculated as one uncharged molecule in vacuum, in its lowest form found, whatever its form in a real solid, liquid or vapour. Molecules are chosen to fill series, and some have never been made.", "series": ["Loss of CO from FeCp(CO)2Z as a neutral molecule, in the gas"], "method": {"program": "The DFT code, in Gaussian basis sets, with all electrons and scalar relativity (X2C).", "structures": "Shapes, conformers and spins were searched with the learned potential OrbMol-v2. The lowest few of each spin were then relaxed in PBE0-D3(BJ), which also gave the harmonic vibrations. That used x2c-TZVPPall on C and H, and the energies' basis on other atoms.", "energies": "Single points on those structures, each with a search for lower electronic states, in x2c-TZVPPall (quadruple zeta from K on) with added diffuse functions, and with no counterpoise correction. Open shells are unrestricted, and so is a singlet where that lowers it. Each species has the spin that is lowest in ωB97M-V, which is the main method. ωB97M(2) is a double hybrid. Its second-order term can fail badly for a partly filled d shell, above all in the first row.", "CCSD(T)": "On restricted Hartree–Fock orbitals, in x2c-TZVPPall, plus MP2's change on going to x2c-QZVPPall with added diffuse functions. Hf to Hg instead have cc-pwCVTZ-PP and cc-pwCVQZ-PP, with core potentials. The valence is correlated, with any shells just under it, and the rest is frozen. It isn't extrapolated to a complete basis.", "thermal_terms": "An ideal gas at 1 bar, of rigid rotors with PBE0-D3(BJ)'s unscaled harmonic vibrations. The entropy of modes under about 100 cm⁻¹ is damped by Grimme's formula. Only one conformer counts, so entropies and free energies of floppy molecules are rough. All the methods share these terms, and the spin–orbit shift.", "charges_and_bond_orders": "Intrinsic charges and spin populations come from the DFT code's own form of intrinsic atomic orbitals, and bond orders are Wiberg–Mayer indices in similar orbitals.", "spin_orbit_coupling": "Only degenerate radicals' first-order lowering is counted, from their PBE0 orbitals, or for a free atom from the DFT code's built-in PBE atom."}, "check_against_measurements": "On 25 measured binding enthalpies of neutral ligands (mostly CO on transition metals, and amines and ethers on group 13), ωB97M-V is off by a mean of 13 kJ/mol (12%), and misses the marks that were set beforehand. Its changes between like molecules are 52% off, and 23 of the 27 clear ones have the right sign. The other methods' mean errors are PBE0-D3(BJ) 14% (a miss), r²SCAN-D4 17% (a miss), ωB97M(2) 27% (a miss), CCSD(T) 9.9% on 18. CCSD(T)'s leaves out 2 cases with a free Cu atom or opposed spins, withheld by a rule made after this check showed that such values can be far off.", "check_of_the_search": "Of 139 random reactions that were searched again, with 2.5 times the effort and other random starts, 0 of 263 species and 2 of 32 saddles came out over 4 kJ/mol lower. The largest fall in a barrier was 41 kJ/mol (13%). The reaction enthalpies moved by a mean of 0.1 kJ/mol (0.04%). That leaves out 1 whose repeat hadn't ended.", "doubts": ["Some of these results are doubtful; see the notes after them."], "products_less_reactants": {"enthalpy_at_298_K_kJ_per_mol": {"ωB97M-V": 148.1, "PBE0-D3(BJ)": 170.9, "r²SCAN-D4": 223.9, "ωB97M(2)": 322.2, "CCSD(T)": 207.0}, "agreement": "The 5 values agree on its sign. They span 174 kJ/mol, or 118% of ωB97M-V's.", "its_parts_kJ_per_mol": {"ωB97M-V electronic energy": 161.1, "spin–orbit shift": 0.0, "PBE0-D3(BJ) zero-point energy": -18.7, "heating to 298 K": 5.7}, "PBE0-D3(BJ)_entropy_at_298_K_J_per_mol_K": 183, "ωB97M-V_Gibbs_energy_at_1_bar_kJ_per_mol": {"298 K": 94, "500 K": 56, "700 K": 19}, "D3(BJ)_dispersion's_part_of_PBE0's_value_kJ_per_mol": 10.5}, "the_broken_bond_in_PBE0-D3(BJ)": {"ligand": "CO", "distances_Å": {"Fe–C": 1.738}, "bond_order": 0.98, "relaxed_force_constant_N_per_m": 353, "ligand's_intrinsic_charge_e": -0.09, "ligand's_Bader_charge_e": -0.18, "electronic_energy_to_part_the_unrelaxed_fragments_kJ_per_mol": 211, "their_relaxation_afterwards_kJ_per_mol": {"the rest": -26, "the ligand": -2}}, "ceilings_on_the_rate": {"method": "A rough ceiling, as no path was searched: the equilibrium constant, times the rate at which the two products would rejoin if every collision of hard spheres 5 Å across did so, and at most kT/h. A barrier to rejoining, a change of spin or the need to line up makes the real rate lower, perhaps by powers of ten. It's the forward rate alone, in the high-pressure limit, so a small molecule at a reactor's pressure can be far slower, and a surface far faster. The rates aren't checked against measurements, and an error of 10 kJ/mol changes one 8-fold at 300 °C. The methods share their entropies, whose error can be tenfold too, and isn't in the spread.", "200 °C": {"log10_of_the_rate_per_s": {"ωB97M-V": 3.2, "PBE0-D3(BJ)": 0.6, "r²SCAN-D4": -5.2, "ωB97M(2)": -16.1, "CCSD(T)": -3.3}, "spread_across_methods_in_powers_of_ten": 19.2, "in_ωB97M-V": {"set_by": "the products' parting", "ΔH_kJ_per_mol": 149, "log10_of_the_prefactor_of_exp(−ΔH/RT)_per_s": 19.6}}, "300 °C": {"log10_of_the_rate_per_s": {"ωB97M-V": 6.0, "PBE0-D3(BJ)": 3.9, "r²SCAN-D4": -0.9, "ωB97M(2)": -9.9, "CCSD(T)": 0.6}, "spread_across_methods_in_powers_of_ten": 15.9, "in_ωB97M-V": {"set_by": "the products' parting", "ΔH_kJ_per_mol": 148, "log10_of_the_prefactor_of_exp(−ΔH/RT)_per_s": 19.5}}, "400 °C": {"log10_of_the_rate_per_s": {"ωB97M-V": 8.0, "PBE0-D3(BJ)": 6.2, "r²SCAN-D4": 2.1, "ωB97M(2)": -5.5, "CCSD(T)": 3.4}, "spread_across_methods_in_powers_of_ten": 13.5, "in_ωB97M-V": {"set_by": "the products' parting", "ΔH_kJ_per_mol": 148, "log10_of_the_prefactor_of_exp(−ΔH/RT)_per_s": 19.5}}}, "species": [{"species": "FeCpH(CO)2", "name": "dicarbonyl(cyclopentadienyl)hydridoiron", "formula": "C7H6FeO2", "spin": "singlet", "spins_tried": ["singlet", "triplet", "quintet"], "starts_relaxed": {"by the learned potential": 38, "by DFT, until clearly higher": 5}, "in_PBE0-D3(BJ)": {"bonds_to_the_centre": [{"ligand": "Cp", "count": 1, "binds": "by 5 of its 5 possible donor atoms", "distances_Å": {"Fe–C": [2.082, 2.083, 2.084, 2.089, 2.091]}, "sum_of_those_bonds'_orders": 1.22, "ligand's_intrinsic_charge_e": -0.29}, {"ligand": "H", "count": 1, "distances_Å": {"Fe–H": 1.479}, "bond_order": 0.63, "relaxed_force_constant_N_per_m": 242, "ligand's_intrinsic_charge_e": -0.13}, {"ligand": "CO", "count": 2, "distances_Å": {"Fe–C": 1.738}, "bond_order": 0.98, "relaxed_force_constant_N_per_m": 353, "ligand's_intrinsic_charge_e": -0.09}], "angles_degrees": {"C–Fe–C": [94], "C–Fe–Cp": [129], "C–Fe–H": [84], "Cp–Fe–H": [121]}, "centre's_charge_e": {"intrinsic": 0.61, "Bader": 0.73}, "dipole_moment_D": 2.95, "highest_filled_level_eV": -6.85, "orbital_gap_eV": 6.28, "zero_point_energy_kJ_per_mol": 292.3, "entropy_at_298_K_J_per_mol_K": 390, "strongest_harmonic_infrared_bands_[cm⁻¹,km/mol]": [[670, 53], [793, 82], [2050, 69], [2084, 968], [2133, 831]], "atoms_Å": "Fe 0.000 0.000 0.000; C 1.046 -1.217 1.339; C -0.308 -1.601 1.306; C -0.627 -1.985 -0.031; C 0.542 -1.841 -0.814; C 1.577 -1.360 0.021; H 1.584 -0.859 2.203; H -0.991 -1.588 2.140; H -1.589 -2.321 -0.382; H 0.621 -2.029 -1.872; H 2.587 -1.137 -0.284; H -0.133 0.446 -1.404; C 0.916 1.467 0.174; O 1.534 2.424 0.260; C -1.536 0.788 0.195; O -2.556 1.293 0.299"}}, {"species": "FeCpH(CO)", "name": "carbonyl(cyclopentadienyl)hydridoiron", "formula": "C6H6FeO", "spin": "triplet", "⟨S²⟩_in_ωB97M-V": 2.047, "spins_tried": ["singlet", "triplet", "quintet"], "electronic_energies_of_other_low_spins_over_this_one_kJ_per_mol": {"broken-symmetry singlet (a mixture of spins, with ⟨S²⟩ = 0.70 in ωB97M-V)": {"ωB97M-V": 38.5, "PBE0-D3(BJ)": 39.1, "r²SCAN-D4": 21.4, "ωB97M(2)": -0.3}}, "starts_relaxed": {"by the learned potential": 126, "by DFT, until clearly higher": 6}, "in_PBE0-D3(BJ)": {"bonds_to_the_centre": [{"ligand": "Cp", "count": 1, "binds": "by 5 of its 5 possible donor atoms", "distances_Å": {"Fe–C": [2.125, 2.132, 2.172, 2.194, 2.213]}, "sum_of_those_bonds'_orders": 0.92, "ligand's_intrinsic_charge_e": -0.49}, {"ligand": "H", "count": 1, "distances_Å": {"Fe–H": 1.53}, "bond_order": 0.69, "relaxed_force_constant_N_per_m": 207, "ligand's_intrinsic_charge_e": -0.27}, {"ligand": "CO", "count": 1, "distances_Å": {"Fe–C": 1.768}, "bond_order": 0.99, "relaxed_force_constant_N_per_m": 274, "ligand's_intrinsic_charge_e": -0.13}], "angles_degrees": {"C–Fe–Cp": [137], "C–Fe–H": [91], "Cp–Fe–H": [131]}, "centre's_charge_e": {"intrinsic": 0.89, "Bader": 0.88}, "centre's_intrinsic_spin_population": 2.15, "dipole_moment_D": 2.03, "highest_filled_level_eV": -6.54, "orbital_gap_eV": 4.68, "zero_point_energy_kJ_per_mol": 260.2, "entropy_at_298_K_J_per_mol_K": 375, "strongest_harmonic_infrared_bands_[cm⁻¹,km/mol]": [[192, 30], [535, 37], [824, 78], [1903, 186], [2105, 1165]], "atoms_Å": "Fe 0.000 0.000 0.000; C 0.350 -1.515 -1.449; C 1.220 -0.444 -1.741; C 2.085 -0.275 -0.623; C 1.783 -1.269 0.329; C 0.683 -2.014 -0.154; H -0.439 -1.890 -2.082; H 1.226 0.154 -2.639; H 2.855 0.476 -0.531; H 2.259 -1.388 1.290; H 0.200 -2.838 0.346; H -1.376 -0.282 0.606; C -0.134 1.719 0.391; O -0.234 2.827 0.647"}}, {"species": "CO", "name": "carbon monoxide", "formula": "CO", "smiles": "[C-]#[O+]", "spin": "singlet"}], "notes_on_the_results": {"doubts": ["ωB97M-V's reaction energy is 59 kJ/mol below CCSD(T)'s 220 (both electronic), so the main value is unsure.", "The reaction energy by ωB97M(2) lies 98 kJ/mol outside the range of ωB97M-V, PBE0-D3(BJ) and r²SCAN-D4. Either side may be wrong, as where one determinant describes a species badly.", "CCSD(T) is unsure for FeCpH(CO)2, whose T1 diagnostic is 0.051.", "CCSD(T) is unsure for FeCpH(CO), whose T1 diagnostic is 0.050."]}, "run_times": ["search over shapes, conformers and spins, with the learned potential OrbMol-v2, 3 runs (2 to 16 atoms): 11 to 177 s each on 4 vCPUs (AMD EPYC, Intel Xeon).", "PBE0-D3(BJ) relaxations and vibrations, in the DFT code, 2 runs (14 to 16 atoms): 901 to 1,131 s each on 8 vCPUs (AMD EPYC).", "single points in four functionals, with PBE0's charges and bond orders, in the DFT code, 3 runs (14 to 16 atoms): 388 to 552 s each on 8 vCPUs (AMD EPYC).", "PBE0-D3(BJ) relaxations and vibrations, in the DFT code (2 atoms): 6 s on 4 vCPUs (AMD EPYC).", "single points in four functionals, with PBE0's charges and bond orders, in the DFT code (2 atoms): 9 s on 4 vCPUs (AMD EPYC).", "CCSD(T) in a triple-zeta basis, and MP2 in a quadruple-zeta one, in the DFT code (16 atoms): 1,149 s on 16 vCPUs (AMD EPYC).", "CCSD(T) in a triple-zeta basis, and MP2 in a quadruple-zeta one, in the DFT code, in which at least one calculation stopped for want of memory (14 atoms): 463 s on 16 vCPUs (AMD EPYC).", "CCSD(T) in a triple-zeta basis, and MP2 in a quadruple-zeta one, in the DFT code (14 atoms): 1,526 s on 32 vCPUs (Intel Xeon).", "CCSD(T) in a triple-zeta basis, and MP2 in a quadruple-zeta one, in the DFT code (2 atoms): 3 s on 4 vCPUs (AMD EPYC).", "PBE0-D3(BJ) single points of the two unrelaxed fragments, in the DFT code (14 atoms): 31 s on 4 vCPUs (AMD EPYC)."]}